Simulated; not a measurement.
{"formula": "Ca2PuHfN4", "space_group": "P2/m", "property": "relaxed structure and formation energy", "method": {"name": "r²SCAN", "program": "dft", "known_error": "On compounds of Pa to Cm in our tests, with or without rVV10, it missed over 50 measured formation enthalpies by 0.07 to 0.08 eV per atom and 147 volumes by 2.2% on average."}, "notes": ["A learned potential took the relaxation's first steps, and DFT finished it. No distortion of lower symmetry was looked for, except any that an order of spins or orbitals brings, so the crystal may be unstable against one.", "The values with spin–orbit coupling rest on a further run, with no atom moved and the spins started along c. All the others leave it out. With Pa to Cm we haven't tested the coupling's effect on the formation energy against measurement, and it can differ much between functionals and between programs.", "The hull is built from a list of measured and predicted phases of these elements, in the same method. Most of those were relaxed by a learned potential and then loosely by DFT, which in a few left the potential's cell as it was.", "In our tests the cohesive energies of 22 transition metals missed by 0.4 eV per atom on average, and a compound carries its elements' errors in proportion.", "In our tests the cohesive energies of Th to Cm missed by up to 1 eV per atom.", "The density takes Pu's mass number as 244.", "A label such as Ca1 counts that element's sites, in the structure's order.", "Through its 6 N, Ca1 shares edges with 6 Ca, 4 Pu and 2 Hf, and corners with 6 Hf. Through its 6 N, Ca2 shares edges with 6 Ca, 2 Pu and 4 Hf, and corners with 6 Pu. Through its 6 N, Pu shares edges with 6 Ca, 2 Pu and 4 Hf, and corners with 6 Ca. Through its 6 N, Hf shares edges with 6 Ca, 4 Pu and 2 Hf, and corners with 6 Ca.", "Our list of phases has no other structure of this formula, so none was compared.", "A partly filled 5f shell has several states in r²SCAN, and a calculation can end in one that is up to 0.1 eV per atom above the lowest, with another gap and another ranking of the magnetic orders.", "The moments on plutonium are the spins alone, without the orbital moment, which opposes the spin and is usually as large or larger. The real moments on plutonium, and their order, may be quite different, or they may vanish.", "Plutonium has no stable isotope, so this crystal is radioactive.", "r²SCAN can give a metal moments that are too large, or that the real one lacks, and can choose the wrong order."], "caution": "Some of these results are doubtful; see the notes after them.", "structure": {"cell": {"a": 5.884, "b": 3.383, "c": 5.956, "beta": 109.13}, "sites": [["Ca", "1a", 0, 0, 0], ["Ca", "1e", 0.5, 0.5, 0], ["Pu", "1f", 0, 0.5, 0.5], ["Hf", "1g", 0.5, 0, 0.5], ["N", "2m", 0.2511, 0, 0.7155], ["N", "2n", 0.2704, 0.5, 0.2838]], "relaxed_in": "r²SCAN", "before_relaxation": {"source": "a calculated one from the Alexandria database", "space_group": "P2/m", "cell": {"a": 5.861, "b": 3.393, "c": 5.959, "beta": 108.96}, "sites": [["Ca", "1a", 0, 0, 0], ["Ca", "1e", 0.5, 0.5, 0], ["Pu", "1f", 0, 0.5, 0.5], ["Hf", "1g", 0.5, 0, 0.5], ["N", "2m", 0.247, 0, 0.7124], ["N", "2n", 0.2681, 0.5, 0.2864]]}}, "values": {"formation_energy_eV_per_atom": -1.615, "energy_above_hull_meV_per_atom": 18, "cohesive_energy_eV_per_atom": 5.73, "band_gap_eV": 0.0, "states_at_fermi_level_per_eV_per_atom": 0.005, "unenhanced_sommerfeld_coefficient_mJ_per_K2_per_mol_of_atoms": 0.011, "density_g_per_cm3": 8.28, "volume_Å3_per_atom": 14.0, "magnetic_order": "ferromagnetic", "kind_of_order_is_decided_in_this_method": false, "net_moment_μB_per_formula_unit": 4.0, "formation_energy_with_spin_orbit_eV_per_atom": -1.633, "band_gap_with_spin_orbit_eV": 0.0, "states_at_fermi_level_with_spin_orbit_per_eV_per_atom": 0.008, "dimensions_of_bonding": 3, "is_polar": false, "nearest_neighbours_Å": {"Hf–N": 2.24, "Pu–N": 2.33, "Ca–N": 2.49}, "neighbours": {"Ca1": "6 N (4 at 2.55 and 2 at 2.59 Å) [CaN₆ octahedron, angles 83 to 97°]", "Ca2": "6 N (2 at 2.49 and 4 at 2.50 Å) [CaN₆ octahedron, angles 82 to 98°]", "Pu": "6 N (4 at 2.33 and 2 at 2.35 Å), 2 Pu at 3.38 Å and 4 Hf at 3.39 Å [PuN₆ octahedron, angles 83 to 97°]", "Hf": "6 N (2 at 2.24 and 4 at 2.28 Å), 2 Hf at 3.38 Å and 4 Pu at 3.39 Å [HfN₆ octahedron, angles 84 to 96°]", "N1": "1 Hf at 2.24 Å, 2 Pu at 2.33 Å and 3 Ca (2 at 2.50 and 1 at 2.59 Å)", "N2": "2 Hf at 2.28 Å, 1 Pu at 2.35 Å and 3 Ca (1 at 2.49 and 2 at 2.55 Å)"}, "shortest_distances_of_other_pairs_Å": {"Ca–Ca": 3.38, "Ca–Pu": 3.42, "Ca–Hf": 3.42}, "lowest_mixture_of_other_formulas": [{"formula": "CaHfN2", "space_group": "R-3m", "share_of_atoms": 0.5, "formation_energy_eV_per_atom": -1.818, "structure_is_from": "the Materials Project"}, {"formula": "CaPuN2", "space_group": "R-3m", "share_of_atoms": 0.5, "formation_energy_eV_per_atom": -1.448, "structure_is_from": "Alexandria"}], "energy_above_that_mixture_meV_per_atom": 18}, "notes_on_the_results": {"notes": ["The states at the Fermi level are averaged over about 0.1 eV. The mesh of k-points doesn't resolve so few, so they and the Sommerfeld coefficient are only rough.", "The formation energy is relative to fcc Ca, distorted δ-Pu (not its usual form, antiferromagnetic in r²SCAN, unlike the real metal), hcp Hf and N₂ molecules.", "The magnetic order is undecided, since the lowest states are too close to rank with confidence.", "The gap depends on the order: in r²SCAN and on the same k-points, another state, with opposed spins and no net moment, has a gap that is 0.12 eV wider.", "Any gap is under 0.05 eV, as the valence and conduction bands touch or nearly do. They are at most 0.04 eV apart. DFT can miss strong correlation in the 5f bands of plutonium, so the real states at the Fermi level may be quite different.", "With spin–orbit coupling any gap is at most 0.03 eV.", "Its bands, in r²SCAN, touch or overlap only slightly, and that functional can close a real gap."]}, "run_times": {"relaxation_and_ground_state": ["The learned potential PET-OMat, first guess at the structure, which DFT may not use (8 atoms): 7 s on 4 vCPUs (AMD EPYC).", "r²SCAN single point (8 atoms, 80 k-points, spin-polarised): 54 s on 4 vCPUs (Intel Xeon).", "r²SCAN single point, 21 runs (spin-polarised): from 15 s (8 atoms, 384 k-points, light settings) to 5.0 min (32 atoms, 96 k-points, light settings) on 16 vCPUs, summing to 20 min.", "r²SCAN relaxation, 2 runs (spin-polarised): 67 s (8 atoms, 336 k-points, 7 steps) and 5.6 min (32 atoms, 45 k-points, 8 steps) on 16 vCPUs (Intel Xeon).", "r²SCAN single point with band energies, 3 runs (8 atoms, 864 k-points, spin-polarised): from 44 s (bands at 10 k-points) to 99 s (bands at 300 k-points) on 16 vCPUs, summing to 3.7 min.", "r²SCAN single point with density of states (8 atoms, 180 k-points, 1,440-point k-mesh for the density of states, spin-polarised): 39 s on 16 vCPUs (Intel Xeon).", "r²SCAN+SOC single point with density of states (8 atoms, 180 k-points, 1,440-point k-mesh for the density of states): 3.0 min on 16 vCPUs (Intel Xeon).", "r²SCAN+SOC single point with band energies (8 atoms, 180 k-points, bands at 16 k-points): 85 s on 16 vCPUs (Intel Xeon).", "Together these used 9.6 vCPU-hours."]}}